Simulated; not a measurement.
{"formula": "Ge5SeS4", "space_group": "C2/m", "property": "Seebeck coefficient against doping and temperature", "of": {"carriers": "electrons"}, "method": {"name": "Boltzmann equation at a constant relaxation time, on r²SCAN's bands with spin–orbit coupling", "program": "The DFT code and BoltzTraP2 26.3.1", "known_error": "In our tests on six undoped semimetals at 300 K, it had the wrong sign in four, and missed the measured coefficients by 9 to 177 μV/K. In later tests with the DFT code on ScAs and WSi₂, whose bands overlap by over 1 eV, it had the right signs, and missed their small coefficients by up to 7 μV/K. In our tests on 18 doped crystals with gaps under 1 eV in r²SCAN, it missed 76 measured coefficients by 24 μV/K in the median, and nine in ten by under 100."}, "notes": ["BoltzTraP2 interpolated the bands from 622 k-points that symmetry leaves distinct, and misses further points near the edges by about 10 meV.", "The undoped values hang on the gap, and the coefficient above all on the assumption that electrons and holes have the same relaxation time.", "Each mass is that of one parabolic band with as many electrons and the same conductivity or Seebeck coefficient. Those are of the electrons alone, and count the undoped crystal's own among them.", "The values without an axis are for grains of all orientations side by side. In so low a symmetry the axes are the conductivity's principal ones, which are found anew at each doping and temperature.", "While one sign of carrier conducts, the coefficient depends on how the relaxation time changes with energy, and not on its length. The second set of values has scattering in proportion to the density of states, which in doped crystals missed measurements by more, nearly always falling short, and sometimes had the wrong sign.", "Doping only moves the Fermi level in the static crystal's bands, which is crude at 10²¹ per cm³. Phonon drag and polarons are left out, and whether the crystal can be so doped or so heated isn't calculated."], "caution": "Some of these results are doubtful; see the notes after them.", "values": {"net_doping_per_cm3": [1e+18, 1e+19, 1e+20, 1e+21], "seebeck_coefficient_microvolt_per_K": {"300 K": [-7, -171, -97, -39], "600 K": [31, -67, -169, -80], "900 K": [35, -5, -188, -119]}, "seebeck_coefficient_with_scattering_by_density_of_states_microvolt_per_K": {"300 K": [119, 29, -29, -1], "600 K": [89, 100, -1, -8], "900 K": [73, 80, 66, -14]}, "seebeck_coefficient_by_axis_microvolt_per_K": {"best conducting": {"300 K": [-10, -169, -93, -39], "600 K": [30, -66, -163, -83], "900 K": [36, -2, -191, -123]}, "second": {"300 K": [-7, -171, -99, -40], "600 K": [32, -68, -171, -82], "900 K": [34, -6, -181, -120]}, "third": {"300 K": [-3, -174, -100, -37], "600 K": [32, -68, -173, -76], "900 K": [33, -8, -192, -113]}}, "conductivity_over_relaxation_time_1e18_per_ohm_m_s": {"300 K": [1.0, 2.0, 13, 92], "600 K": [3.6, 3.5, 13, 89], "900 K": [7.6, 7.4, 13, 84]}, "conductivity_over_relaxation_time_by_axis_1e18_per_ohm_m_s": {"best conducting": {"300 K": [1.1, 2.2, 14, 95], "600 K": [3.8, 3.7, 13, 93], "900 K": [7.9, 7.6, 13, 88]}, "second": {"300 K": [1.0, 2.0, 14, 94], "600 K": [3.7, 3.6, 13, 90], "900 K": [7.8, 7.5, 13, 85]}, "third": {"300 K": [0.92, 1.8, 12, 88], "600 K": [3.4, 3.3, 12, 85], "900 K": [7.2, 7.0, 12, 79]}}, "undoped_seebeck_coefficient_microvolt_per_K": {"300 K": 45, "600 K": 42, "900 K": 39}, "undoped_seebeck_coefficient_with_scattering_by_density_of_states_microvolt_per_K": {"300 K": 115, "600 K": 87, "900 K": 72}, "undoped_seebeck_coefficient_by_axis_microvolt_per_K": {"best conducting": {"300 K": 42, "600 K": 40, "900 K": 40}, "second": {"300 K": 45, "600 K": 42, "900 K": 39}, "third": {"300 K": 49, "600 K": 43, "900 K": 37}}, "undoped_conductivity_over_relaxation_time_1e18_per_ohm_m_s": {"300 K": 1.1, "600 K": 3.7, "900 K": 7.7}, "undoped_conductivity_over_relaxation_time_by_axis_1e18_per_ohm_m_s": {"best conducting": {"300 K": 1.2, "600 K": 3.9, "900 K": 7.9}, "second": {"300 K": 1.1, "600 K": 3.7, "900 K": 7.9}, "third": {"300 K": 0.98, "600 K": 3.5, "900 K": 7.3}}, "undoped_carriers_of_each_sign_per_cm3": {"300 K": 1.5e+18, "600 K": 6.9e+18, "900 K": 1.8e+19}, "fermi_level_above_the_conduction_band_bottom_eV": {"300 K": [-0.04, 0.01, 0.12, 0.36], "600 K": [-0.08, -0.04, 0.09, 0.34], "900 K": [-0.11, -0.09, 0.04, 0.31]}, "conductivity_mass_in_electron_masses": {"300 K": [0.14, 0.16, 0.21, 0.31], "600 K": [0.2, 0.2, 0.23, 0.32], "900 K": [0.24, 0.24, 0.26, 0.34]}, "seebeck_mass_in_electron_masses": {"300 K": [0.45, 0.48, 0.75, 1.3], "600 K": [0.69, 0.7, 0.85, 1.4], "900 K": [0.92, 0.92, 1.0, 1.5]}, "highest_power_factor_over_relaxation_time_1e10_W_per_m_K2_s": {"300 K": 14, "600 K": 57, "900 K": 120}, "doping_at_that_power_factor_per_cm3": {"300 K": 1e+21, "600 K": 1e+21, "900 K": 1e+21}, "seebeck_coefficient_at_that_power_factor_microvolt_per_K": {"300 K": -39, "600 K": -80, "900 K": -119}, "with_a_coefficient_of_at_least_100_microvolt_per_K": {"highest_power_factor_over_relaxation_time_1e10_W_per_m_K2_s": {"300 K": 12, "600 K": 51}, "doping_at_that_power_factor_per_cm3": {"300 K": 9e+19, "600 K": 5e+20}, "seebeck_coefficient_at_that_power_factor_microvolt_per_K": {"300 K": -101, "600 K": -101}}, "gap_of_these_bands_eV": 0.02}, "structure": {"cell": {"a": 12.755, "b": 3.851, "c": 9.456, "beta": 119.45}, "sites": [["Ge", "2a", 0, 0, 0], ["Ge", "4i", 0.2046, 0, 0.8021], ["Ge", "4i", 0.4024, 0, 0.614], ["Se", "2c", 0, 0, 0.5], ["S", "4i", 0.1998, 0, 0.2923], ["S", "4i", 0.4049, 0, 0.105]], "relaxed_in": "r²SCAN", "starting_structure": "a calculated one from the Alexandria database"}, "ground_state": {"method": "r²SCAN", "program": "dft", "energy_above_hull_meV_per_atom": 156, "magnetic_order": "none"}, "notes_on_the_results": {"notes": ["The undoped crystal's own electrons and holes change the coefficient by 10 μV/K or more up to 10¹⁹ per cm³ at 300 K, up to 10¹⁹ at 600 K and up to 10²⁰ at 900 K, and the second set's often at heavier doping and lower temperature too. Those values, of which some even have their sign reversed, hang on the gap, and on giving electrons and holes the same relaxation time. r²SCAN usually makes a gap too narrow. HSE06 gives these bands a gap of 0.14 eV.", "The bands have a gap of 0.02 eV, against a gap or overlap of under 0.05 eV without spin–orbit coupling. A narrow gap or an overlap can change much with the method, and these results with it.", "Within 0.3 eV of their bottom, the conduction bands have minima at a point near k = (0.55, 0.49, −0.51) (2 valleys), at a point near k = (0.98, 0.02, −0.5) (one valley) and at the zone-boundary point k = (0, 0, 0.5) (one valley, 0.01 eV higher). Here k is in the reciprocal axes of the conventional cell. Valleys with a barrier of under 15 meV between them count as one.", "If the real crystal has a gap, even HSE06 may leave it too narrow or closed, since the structure was relaxed without one, which can move the bonds that set it.", "The highest power factor is sought among the dopings of 10¹⁷ to 10²¹ per cm³ that give the coefficient the carriers' own sign, and leave the Fermi level within 0.5 eV of the gap. At 300, 600 and 900 K it is still rising at one of those limits. At 300 and 600 K its coefficient is under 100 μV/K in size, so the carriers' own conduction of heat would leave a poor thermoelectric.", "The remaining notes are on the crystal's structure and ground state.", "The ground state's bands, in r²SCAN, touch or overlap only slightly, and that functional can close a real gap."]}, "run_times": {"this_property": ["r²SCAN+SOC single point with band energies, 4 runs (10 atoms, 108 k-points): from 15 s (bands at 40 k-points) to 54 s (bands at 264 k-points) on 16 vCPUs (AMD EPYC), summing to 2.4 min.", "BoltzTraP2, band interpolation and Boltzmann transport (10 atoms, 9 bands, 622 irreducible k-points): 34 s on 4 vCPUs (AMD EPYC).", "BoltzTraP2, band interpolation and search for valleys (10 atoms, 9 bands, 622 irreducible k-points): 24 s on 4 vCPUs (AMD EPYC).", "Together these used 42 vCPU-minutes."]}}